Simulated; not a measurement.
{"material": "amorphous SiO₂/largely crystalline HfO₂ with an oxide layer of 75% Yb and 25% Ti", "family": "dipole layers between amorphous silica and largely crystalline hafnia", "design": {"dopant": "Ti", "codopant": "Yb", "share": 75}, "added_cations_1e14_per_cm2": {"Ti": 1.81, "Yb": 5.44}, "method": "Learned potentials made this structure. NEP89 quenched the two films, and PET-MAD relaxed them, and then, with every mass set to 25 u, melted the middle of the stack at 5000 K, held it at 3200 K for 4.5 ps, cooled it to 1400 K in 9 ps and then to 100 K, and relaxed it. r²SCAN in VASP at 420 eV (PAW, Γ point, dipole correction) then relaxed it for up to 12 steps, towards 0.12 eV/Å. Atoms tagged 0 stayed where the potentials put them, and those tagged 2 moved as one body. A threshold shift is the vacuum step of a blank, which is the same stack with a layer of HfO₂, less this stack's. The learned potential is poor for open 4f shells, so it melted Lu in place of Yb, and only the DFT relaxation tells the two apart. There Yb is trivalent, with its 4f electrons held in the core, so their levels are left out of the gap. Our DFT code has no PAW file of Eu, Gd or Yb with 4f in the core, so VASP calculated these cells. The undoped ones are our DFT code's.", "check_against_measurements": "This method missed its check: for six elements, differences between mean shifts were 0.32 V off, where 0.25 was allowed and predicting no change gives 0.44. That supports a large change's direction, and not its size. The other quantities are unchecked. Measured with Ti alone, in other stacks: about +0.25 V for 1 nm of its oxide (Maeng et al., Applied Physics Letters 96, 082905, 2010). No measured shift was compared for Yb.", "limits": "There is no silicon channel, gate metal or fixed charge, and the layer was put at the interface by hand. The potentials have no explicit long-range electrostatics. PET-MAD's energies favour large dipoles more than r²SCAN's do, so it probably exaggerates differences between layers. The slab's free faces can set its gap. The melt's height is fixed by an assumed volume for each oxide, which the added thickness mostly repeats.", "note": "This is one small glass. Its step scatters from glass to glass by 0.6 to 1.2 V, depending on the layer, so only the mean of many is a prediction. A state's shares are of its weight inside VASP's PAW spheres, and another division would give other shares.", "zero_of_the_shifts": "The blank only adds HfO₂ to HfO₂, which should shift nothing, yet its vacuum step lies 0.26 ± 0.05 V from that of the stack with no layer, for an unknown cause. So the zero of these shifts is unsure by about that much, and those from the blank were mostly more negative than the measured ones. This layer's mean shift is negative from the blank and positive from the stack with no layer, so the calculation doesn't show which way it moves a threshold.", "threshold_shift_of_all_cells_V": {"mean": -0.137, "standard_error": 0.068, "cells": 126, "mean_from_the_stack_with_no_layer": 0.123}, "r2SCAN": {"vacuum_step_hafnia_less_silica_eV": -0.074, "slab_gap_eV": 2.917, "highest_filled_state_shares": {"O": 0.95, "Si": 0.0, "Hf": 0.05, "Yb": 0.0, "Ti": 0.0}, "lowest_empty_state_shares": {"O": 0.1, "Si": 0.01, "Hf": 0.01, "Yb": 0.02, "Ti": 0.87}, "threshold_shift_V": -1.476, "largest_force_left_eV_per_angstrom": 0.072, "dopants": {"Ti": {"effective_coordination_number": 4.12, "oxygen_bond_angstrom": 1.856, "share_of_its_oxygens_on_Si": 0.5, "share_of_its_oxygens_on_Hf": 0.12}, "Yb": {"effective_coordination_number": 4.96, "oxygen_bond_angstrom": 2.176, "share_of_its_oxygens_on_Si": 0.4, "share_of_its_oxygens_on_Hf": 0.6}}, "Si_O_Si_bridges": 41, "oxygens_on_one_Si": 14, "O_O_bonds": 0}, "structure_from_the_learned_potentials": {"cell_angstrom": [10.5, 10.5, 29.0], "elements": "O O Si O O O O O O O Si O O O Si Si O O Si Si O O Si Si O O Si O Si Si O Si Si Si Si Si O Si Si O Si O Si O O O O O Si O O O O O O Si O O O O O O O Si O O Si O O O O O Hf O O Hf O O O O O Hf Hf Hf O Hf O O O O Hf O O O Hf O O Hf Hf O O O O O O O Hf O O O Hf Hf Hf O O O O O O O O Hf O O O Hf Hf Hf O Hf O Hf O O Hf O O O O Hf Hf Hf O O O O O Yb O O O O Yb Yb Ti Yb Yb O O O Yb O O O Ti", "tags": "010111010010110100001001011111000111000000000101000011110111110111111000211212212211112222212211112211211212211121122121221121121222211211221221111111111111111111111", "positions_angstrom": [[8.918, 8.432, 8.344], [8.926, 0.338, 12.908], [9.775, 1.052, 7.11], [7.659, 7.356, 10.305], [10.325, 6.98, 10.322], [4.985, 0.916, 11.108], [4.837, 8.443, 7.942], [9.74, 6.127, 12.748], [6.283, 1.078, 8.558], [0.777, 1.049, 6.523], [5.822, 8.129, 13.018], [5.702, 6.305, 5.514], [9.301, 9.116, 11.033], [5.246, 6.438, 9.94], [7.134, 6.383, 6.386], [8.159, 9.817, 11.941], [3.78, 4.45, 5.259], [2.109, 9.531, 5.398], [1.842, 8.138, 6.24], [5.511, 2.351, 7.912], [4.825, 5.055, 15.199], [2.535, 3.349, 7.213], [4.111, 5.93, 5.91], [8.257, 3.567, 10.373], [6.579, 3.515, 7.69], [0.855, 8.211, 12.613], [0.19, 1.708, 9.982], [4.098, 4.687, 12.157], [9.105, 7.963, 9.902], [5.91, 0.506, 15.851], [4.159, 5.885, 7.534], [8.142, 3.76, 7.412], [2.794, 3.078, 8.782], [9.144, 5.325, 14.018], [2.646, 4.61, 11.444], [0.446, 6.86, 11.877], [8.94, 2.442, 6.811], [2.239, 0.499, 6.096], [9.228, 8.556, 6.754], [8.087, 7.658, 5.984], [5.133, 6.892, 8.377], [8.111, 5.044, 6.387], [3.501, 2.99, 5.948], [4.367, 2.756, 8.981], [4.866, 2.257, 6.438], [0.632, 0.643, 11.029], [2.849, 6.98, 5.591], [7.433, 4.85, 11.02], [3.508, 9.333, 8.272], [3.264, 0.193, 7.378], [6.653, 6.576, 7.928], [2.259, 8.384, 7.809], [7.234, 10.37, 10.732], [1.755, 5.927, 11.728], [7.64, 4.746, 13.876], [4.003, 10.07, 11.311], [0.204, 7.961, 6.296], [2.678, 4.35, 9.833], [7.082, 2.476, 10.581], [6.119, 6.592, 12.359], [4.822, 8.829, 11.933], [7.262, 8.859, 12.886], [8.663, 4.085, 8.923], [6.38, 1.09, 10.212], [3.445, 9.676, 9.849], [9.668, 2.821, 10.777], [6.631, 6.263, 10.813], [1.58, 2.175, 9.276], [9.993, 3.878, 14.106], [9.102, 10.183, 6.501], [2.8, 1.732, 5.166], [9.939, 0.973, 8.73], [10.38, 7.954, 23.408], [5.164, 10.312, 20.106], [8.985, 2.477, 19.315], [6.88, 2.706, 23.41], [0.619, 2.967, 17.965], [1.633, 3.999, 23.782], [3.38, 1.23, 22.02], [8.201, 9.474, 17.73], [10.378, 9.205, 21.824], [3.38, 2.704, 23.408], [4.858, 1.164, 18.455], [10.491, 9.222, 19.641], [3.206, 2.335, 14.381], [5.62, 4.718, 13.496], [8.63, 1.56, 23.834], [3.38, 6.481, 22.022], [6.881, 6.48, 22.022], [8.628, 9.249, 23.782], [8.63, 5.368, 22.309], [1.688, 2.728, 20.19], [10.381, 6.483, 22.018], [1.629, 1.558, 23.832], [1.641, 1.379, 18.737], [5.064, 2.602, 19.892], [3.206, 10.466, 18.405], [10.424, 3.957, 19.653], [3.38, 7.954, 23.409], [5.13, 1.558, 23.834], [1.476, 10.469, 20.233], [1.839, 3.387, 12.217], [10.379, 1.232, 22.022], [0.254, 8.016, 18.009], [7.505, 0.698, 15.686], [5.131, 6.808, 23.834], [6.702, 6.136, 19.299], [6.879, 9.204, 21.826], [10.379, 3.955, 21.828], [5.213, 1.85, 16.51], [7.07, 9.364, 19.495], [8.702, 1.029, 17.687], [6.881, 7.953, 23.409], [6.93, 1.149, 18.722], [8.746, 10.257, 20.228], [5.126, 3.999, 23.783], [8.626, 4.0, 23.784], [6.769, 6.764, 17.357], [6.88, 1.231, 22.022], [3.3, 2.494, 18.116], [8.632, 6.808, 23.834], [5.13, 0.118, 22.309], [8.195, 7.608, 19.491], [1.654, 5.254, 20.145], [3.38, 3.954, 21.824], [3.425, 3.953, 19.689], [7.122, 3.108, 19.846], [1.629, 0.119, 22.307], [3.073, 5.048, 17.963], [5.13, 5.369, 22.31], [5.129, 9.248, 23.782], [8.628, 0.12, 22.309], [6.88, 3.953, 21.826], [1.79, 7.938, 20.005], [3.602, 8.868, 19.615], [1.628, 9.249, 23.78], [10.358, 5.464, 18.157], [8.467, 4.939, 20.208], [3.38, 9.203, 21.825], [10.38, 2.704, 23.41], [1.692, 6.586, 18.519], [1.629, 5.369, 22.31], [1.629, 6.808, 23.834], [1.713, 4.063, 15.442], [3.294, 7.729, 17.868], [0.466, 1.478, 14.169], [5.503, 9.84, 16.942], [3.666, 3.684, 16.278], [5.316, 7.871, 14.489], [5.19, 0.258, 14.396], [5.771, 2.702, 13.368], [5.486, 7.925, 19.4], [0.746, 10.268, 12.77], [10.328, 4.178, 16.424], [1.378, 3.024, 13.934], [5.064, 7.707, 16.584], [8.863, 7.378, 17.288], [9.094, 2.459, 16.326], [6.713, 4.292, 18.416], [5.019, 5.31, 20.219], [8.713, 1.985, 14.308], [9.363, 6.033, 15.481], [0.023, 0.256, 18.158], [3.045, 0.201, 12.45], [4.405, 1.5, 13.358]]}, "structure_after_r2SCAN": {"cell_angstrom": [10.5, 10.5, 29.0], "elements": "O O Si O O O O O O O Si O O O Si Si O O Si Si O O Si Si O O Si O Si Si O Si Si Si Si Si O Si Si O Si O Si O O O O O Si O O O O O O Si O O O O O O O Si O O Si O O O O O Hf O O Hf O O O O O Hf Hf Hf O Hf O O O O Hf O O O Hf O O Hf Hf O O O O O O O Hf O O O Hf Hf Hf O O O O O O O O Hf O O O Hf Hf Hf O Hf O Hf O O Hf O O O O Hf Hf Hf O O O O O Yb O O O O Yb Yb Ti Yb Yb O O O Yb O O O Ti", "tags": "010111010010110100001001011111000111000000000101000011110111110111111000211212212211112222212211112211211212211121122121221121121222211211221221111111111111111111111", "positions_angstrom": [[8.918, 8.432, 8.344], [8.997, 0.29, 12.803], [9.775, 1.052, 7.11], [7.78, 7.206, 10.268], [10.462, 6.935, 10.225], [5.04, 0.804, 11.08], [4.837, 8.443, 7.942], [9.805, 5.967, 12.559], [6.283, 1.078, 8.558], [0.777, 1.049, 6.523], [5.906, 8.043, 12.992], [5.702, 6.305, 5.514], [9.372, 9.029, 11.002], [5.275, 6.454, 9.939], [7.134, 6.383, 6.386], [8.22, 9.739, 11.886], [3.78, 4.45, 5.259], [2.109, 9.531, 5.398], [1.842, 8.138, 6.24], [5.511, 2.351, 7.912], [5.082, 4.835, 14.999], [2.535, 3.349, 7.213], [4.111, 5.93, 5.91], [8.29, 3.511, 10.366], [6.579, 3.515, 7.69], [0.908, 8.09, 12.576], [0.226, 1.675, 9.982], [4.266, 4.601, 12.02], [9.191, 7.884, 9.866], [6.166, 0.29, 15.663], [4.159, 5.885, 7.534], [8.142, 3.76, 7.412], [2.794, 3.078, 8.782], [9.329, 5.118, 13.848], [2.776, 4.55, 11.391], [0.544, 6.754, 11.793], [8.94, 2.442, 6.811], [2.239, 0.499, 6.096], [9.228, 8.556, 6.754], [8.087, 7.658, 5.984], [5.133, 6.892, 8.377], [8.111, 5.044, 6.387], [3.501, 2.99, 5.948], [4.367, 2.756, 8.981], [4.866, 2.257, 6.438], [0.69, 0.59, 10.996], [2.849, 6.98, 5.591], [7.359, 4.736, 10.996], [3.508, 9.333, 8.272], [3.264, 0.193, 7.378], [6.653, 6.576, 7.928], [2.259, 8.384, 7.809], [7.279, 10.253, 10.664], [1.876, 5.845, 11.735], [7.874, 4.396, 13.696], [4.057, 9.945, 11.296], [0.204, 7.961, 6.296], [2.698, 4.38, 9.77], [7.179, 2.361, 10.57], [6.235, 6.511, 12.343], [4.907, 8.707, 11.874], [7.349, 8.769, 12.837], [8.663, 4.085, 8.923], [6.437, 1.004, 10.194], [3.446, 9.616, 9.848], [9.724, 2.806, 10.761], [6.668, 6.205, 10.777], [1.598, 2.159, 9.265], [10.246, 3.732, 13.946], [9.102, 10.183, 6.501], [2.8, 1.732, 5.166], [9.939, 0.973, 8.73], [10.659, 7.646, 23.148], [5.433, 10.03, 19.86], [9.266, 2.19, 19.11], [7.159, 2.398, 23.15], [0.894, 2.732, 17.731], [1.912, 3.692, 23.522], [3.659, 0.923, 21.76], [8.453, 9.232, 17.497], [10.657, 8.898, 21.564], [3.659, 2.397, 23.148], [5.125, 0.919, 18.24], [10.771, 8.98, 19.406], [3.376, 2.118, 14.32], [5.83, 4.532, 13.301], [8.909, 1.252, 23.574], [3.659, 6.174, 21.762], [7.16, 6.173, 21.762], [8.908, 8.941, 23.522], [8.909, 5.061, 22.049], [1.95, 2.444, 19.958], [10.66, 6.176, 21.758], [1.908, 1.25, 23.572], [1.909, 1.134, 18.502], [5.334, 2.341, 19.666], [3.474, 10.238, 18.178], [10.683, 3.681, 19.429], [3.659, 7.647, 23.149], [5.409, 1.251, 23.574], [1.784, 10.181, 19.975], [2.041, 3.259, 12.107], [10.658, 0.924, 21.762], [0.509, 7.772, 17.802], [7.754, 0.494, 15.484], [5.41, 6.501, 23.574], [6.959, 5.849, 19.044], [7.158, 8.896, 21.566], [10.658, 3.648, 21.568], [5.472, 1.64, 16.304], [7.323, 9.093, 19.262], [8.963, 0.798, 17.484], [7.16, 7.646, 23.149], [7.196, 0.903, 18.502], [9.015, 9.969, 19.973], [5.405, 3.692, 23.523], [8.906, 3.693, 23.524], [7.049, 6.467, 17.116], [7.159, 0.924, 21.762], [3.568, 2.254, 17.896], [8.911, 6.5, 23.574], [5.409, -0.189, 22.049], [8.411, 7.332, 19.241], [1.922, 4.962, 19.907], [3.659, 3.647, 21.564], [3.694, 3.685, 19.464], [7.391, 2.823, 19.619], [1.908, -0.189, 22.047], [3.359, 4.829, 17.766], [5.409, 5.061, 22.05], [5.408, 8.941, 23.522], [8.908, -0.188, 22.049], [7.159, 3.646, 21.566], [2.038, 7.66, 19.802], [3.819, 8.642, 19.382], [1.907, 8.942, 23.52], [10.606, 5.233, 17.974], [8.746, 4.646, 19.964], [3.659, 8.896, 21.565], [10.659, 2.397, 23.15], [1.935, 6.334, 18.329], [1.908, 5.062, 22.05], [1.908, 6.501, 23.574], [1.96, 3.935, 15.282], [3.477, 7.522, 17.663], [0.607, 1.334, 14.098], [5.768, 9.646, 16.774], [3.912, 3.487, 16.109], [5.41, 7.782, 14.455], [5.426, 0.06, 14.207], [5.931, 2.528, 13.195], [5.714, 7.669, 19.041], [0.795, 10.154, 12.721], [10.567, 3.979, 16.258], [1.595, 2.843, 13.83], [5.312, 7.499, 16.541], [9.101, 7.179, 17.076], [9.263, 2.314, 16.18], [6.986, 4.009, 18.189], [5.295, 5.032, 19.971], [8.821, 1.951, 14.175], [9.539, 5.845, 15.288], [0.281, 0.024, 17.936], [3.102, 0.058, 12.434], [4.569, 1.329, 13.253]]}, "run_times": ["melt and quench of 2 cells with the learned potential PET-MAD, 64 runs (165 atoms): 2,220 to 6,643 s each on 4 vCPUs (AMD EPYC, Intel Xeon).", "r²SCAN relaxation in VASP, 127 runs (165 atoms): 1,233 to 15,288 s each on 16 vCPUs (AMD EPYC, Intel Xeon).", "HSE06 single point in VASP, 4 runs (165 atoms): 1,239 to 1,842 s each on 16 vCPUs (AMD EPYC, Intel Xeon)."]}